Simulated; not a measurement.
{"material": "amorphous Hf₆₈Zr₂₃Al₉ oxide", "nominal_atomic_percent": {"Al": 3.05, "Hf": 23.01, "O": 66.16, "Zr": 7.78}, "how_its_cells_were_made": "The learned potential PET-MAD-S 1.6 cooled 6 melts of about 100 atoms (starting temperature 4200 to 4500 K) at 92 to 99 K/ps, with its pressure corrected to DFT's, to 45% of their starting temperature, and then to 300 K in a few ps. VASP, in r²SCAN+rVV10 without spin, then relaxed each glass's atoms and volume at 0 K. Springs kept the hot anions from pairing. So fast a quench leaves more disorder than a real glass has, and the composition may really crystallise or unmix.", "cell": "Number 4 of 6. One cell's values scatter about the glass's.", "atoms_in_the_cell": {"Al": 2, "Hf": 23, "O": 65, "Zr": 8}, "structure": {"method": "A learned potential's quench, last relaxed in r²SCAN+rVV10 by our DFT code.", "cubic_cell_side_angstrom": 10.63, "positions_angstrom": {"Al": [[3.08, 10.63, 5.29], [4.01, 2.86, 5.42]], "Hf": [[7.7, 0.37, 6.29], [7.41, 0.43, 2.85], [3.64, 7.17, 4.44], [1.48, 5.18, 5.03], [10.47, 4.96, 8.11], [7.51, 6.04, 9.32], [6.19, 6.33, 1.88], [1.46, 8.11, 2.19], [6.74, 3.58, 4.3], [6.82, 7.94, 4.91], [4.7, 9.6, 2.2], [2.99, 5.96, 10.13], [9.37, 5.52, 2.43], [10.04, 0.35, 1.11], [5.13, 1.3, 10.3], [8.14, 3.14, 0.25], [4.35, 5.35, 7.22], [7.05, 9.15, 10.36], [7.14, 3.16, 7.61], [9.84, 3.19, 4.78], [10.37, 7.58, 10.2], [5.06, 8.7, 7.76], [10.41, 10.14, 4.44]], "O": [[1.03, 10.0, 2.81], [8.1, 3.73, 5.84], [1.2, 3.21, 4.18], [0.96, 3.48, 9.01], [4.52, 5.68, 0.82], [2.77, 6.39, 6.2], [1.01, 0.78, 10.37], [5.46, 7.1, 3.62], [3.84, 7.03, 8.43], [7.36, 5.13, 0.55], [3.65, 0.1, 3.59], [8.35, 7.52, 0.06], [6.28, 1.55, 6.94], [0.44, 8.95, 5.95], [7.89, 6.71, 2.99], [3.46, 4.49, 8.78], [3.25, 8.94, 5.76], [3.13, 9.43, 8.26], [5.23, 7.12, 6.14], [3.73, 10.43, 0.61], [2.62, 2.35, 1.41], [2.38, 7.86, 0.22], [8.79, 10.2, 10.25], [8.23, 1.67, 1.55], [3.41, 8.16, 2.63], [8.64, 4.28, 8.86], [8.03, 6.83, 6.01], [6.27, 0.05, 1.14], [1.49, 7.2, 4.0], [9.87, 4.21, 0.9], [0.56, 8.8, 8.67], [9.29, 1.16, 4.88], [0.38, 6.5, 6.74], [8.75, 1.74, 7.53], [9.67, 2.03, 10.18], [0.24, 1.88, 2.14], [10.31, 5.23, 4.12], [2.15, 4.68, 0.85], [3.19, 5.3, 3.82], [5.73, 10.14, 9.16], [0.03, 6.8, 1.51], [6.51, 7.75, 8.85], [6.19, 5.0, 8.17], [6.27, 9.45, 6.31], [5.41, 3.89, 5.88], [9.12, 10.04, 2.7], [1.42, 0.58, 4.96], [0.19, 3.94, 6.42], [3.53, 1.63, 9.19], [3.81, 2.72, 3.71], [6.27, 9.55, 3.53], [6.77, 2.38, 9.55], [8.77, 9.8, 7.62], [5.2, 2.72, 1.03], [2.9, 3.9, 6.34], [5.82, 8.16, 1.04], [8.58, 9.23, 5.12], [5.77, 4.58, 2.9], [1.02, 0.98, 7.69], [0.39, 9.18, 0.61], [9.25, 6.74, 8.52], [3.58, 1.38, 6.25], [8.48, 3.74, 3.26], [6.7, 1.62, 4.27], [0.97, 6.11, 9.4]], "Zr": [[0.91, 3.04, 0.43], [2.22, 9.83, 10.01], [2.36, 2.43, 7.85], [3.91, 3.94, 1.98], [1.89, 8.08, 7.14], [9.96, 0.6, 8.64], [2.05, 1.58, 3.17], [9.41, 7.98, 6.77]]}}, "density": {"method": "The volume that VASP's r²SCAN+rVV10 gave after the learned potential's quench.", "known_error": "It was 4% from the measured density (root mean square) in 45 oxide glasses and dense films.", "g_per_cm3": 8.2}, "thermal_conductivity": {"method": "Calculated by the harmonic theory of Allen and Feldman, in r²SCAN+rVV10 without spin, by our plane-wave PAW DFT code. That relaxed the cell's atoms again at its volume, to 0.003 eV/Å, and found its force constants by perturbation theory, at 500 eV and Γ. They were interpolated to 4×4×4 wavevectors, with the long-ranged forces of the Born charges. A mode's diffusivity sums its couplings to the others by the heat flux, and we gave that sum's delta function a Gaussian's standard deviation of 1.2 meV, which is four spacings of the lower half of the modes. The modes have Bose–Einstein statistics, and the structure is frozen at every temperature. Anharmonicity, the long free paths of sound waves, any electrons' heat and a film's interfaces are left out.", "known_error": "It usually reads low, and it failed its check on films. For about 55 bulk oxide glasses at room temperature, it gave a median 0.8 of the measured value, and 0.65 to 1.1 for eight in ten. About a quarter of those were measured as diffusivities, which we multiplied by our own heat capacities. For 19 oxide and nitride films the median was 0.8 too, but that range was 0.5 to 1.6, and it predicted the changes between one laboratory's films no better than assuming none. In–Zn and In–Ga–Zn oxides read 0.45 to 0.75, and no oxide of Hf or Zr could be checked. Other temperatures are nearly unchecked, and the cold values can be much lower still, as Si₃N₄'s was at 100 K.", "at_300_k_w_per_m_k": 0.862, "along_x_y_and_z_at_300_k_w_per_m_k": [0.897, 0.849, 0.84], "by_temperature_w_per_m_k": {"100 K": 0.41, "150 K": 0.577, "200 K": 0.704, "250 K": 0.796, "300 K": 0.862, "400 K": 0.944, "500 K": 0.99, "600 K": 1.02}}, "dielectric_response": {"method": "Perturbation theory in r²SCAN+rVV10 by our DFT code, on a shifted 2×2×2 mesh, with the ions' part from the harmonic modes at Γ. One soft mode can dominate that part in a cell.", "known_error": "These weren't themselves checked against measurements. In 356 oxide cells both constants were a median 2% above those of a method in VASP, whose static constant erred by about 25% against measured oxides. That one was 1.6 to 1.8 times too high for five of nine films with much La or Zr, and only 0.4 to 0.6 of the four highest measured constants, those of Nb₂O₅, SrTa₂O₆, LaLuO₃ and a bismuth borate.", "electronic_dielectric_constant": 4.39, "static_dielectric_constant": 19.2, "mean_born_charges_e": {"Al": 2.95, "Hf": 5.01, "O": -2.48, "Zr": 5.05}}, "run_times": ["r²SCAN+rVV10 relaxation, perturbation theory with a field and Allen–Feldman sums in our DFT code (98 atoms): 710 s on 16 vCPUs (AMD EPYC)."]}